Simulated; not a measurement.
{"formula": "SO3", "space_group": "P2_1/c", "property": "core-level shift in X-ray photoemission", "of": {"line": "S 2p", "reference": "2H-TaS₂, in space group 194"}, "method": {"name": "r²SCAN without spin–orbit coupling, with a core electron taken out of one atom in a supercell of 64 atoms, and the valence electrons relaxed (ΔSCF). Our own script subtracts the reference crystal's result", "program": "VASP 6.6.1, with our DFT code and pydefect 0.10.1 for a charged supercell's images", "known_error": "In our tests on 16 lines of oxides with a gap, 11 shifts were 0.4 to 1.5 eV above the measured ones, by 1.1 on average, and the others, which were Ti's and those of the narrow-gap Bi₂O₂Se, were up to 0.8 below them."}, "notes": ["The hole leaves the supercell charged. The screening part includes a correction of +0.89 eV for its periodic images, with the electrons' permittivity of 2.3 to 2.7 that our DFT code gives in r²SCAN.", "Counted from the valence band's top, as the known error's measurements of such crystals are too, a shift tells as much of that top as of the atom's charge. Counted from the Fermi level, as most spectra are, the line would lie higher by up to that top's real distance from the conduction band. The top is r²SCAN's, whose error differs between kinds of state, so a small shift between two crystals with unlike tops may be the functional's.", "A positive shift is a higher binding energy than the reference's. The initial-state part is from the level's depth in the ground state, and the screening part is positive where the hole is screened less well than in the reference. Satellites, vibrations and surfaces are left out.", "The level's depth is from the crystal's own cell, and the screening part from two runs of the supercell with the same settings, with the hole and without. There the hole's atom is a species of its own, and the others may have softer PAW files.", "The reference was calculated at its measured structure.", "The remaining notes are on the crystal's structure and ground state.", "The gap in r²SCAN+rVV10 is typically 20 to 30% too narrow, by our tests."], "structure": {"cell": {"a": 6.062, "b": 4.03, "c": 8.849, "beta": 109.94}, "sites": [["S", "4e", 0.1807, 0.0239, 0.295], ["O", "4e", 0.0029, 0.2269, 0.6645], ["O", "4e", 0.2868, 0.196, 0.4403], ["O", "4e", 0.2977, 0.6473, 0.7059]], "relaxed_in": "r²SCAN+rVV10", "starting_structure": "a measured one from the Crystallography Open Database"}, "values": {"binding_energy_from_the_valence_band_top_eV": 166.97, "binding_energy_shift_eV": 6.16, "initial_state_part_eV": 3.65, "screening_part_eV": 2.52, "counted_from": "the valence band's top", "reference_counted_from": "the Fermi level"}, "ground_state": {"method": "r²SCAN+rVV10", "program": "our DFT code", "energy_above_hull_meV_per_atom": 0, "magnetic_order": "none"}, "notes_on_the_results": {"notes": ["Where S is bonded to oxygen or fluorine, as here, its line is less sure than usual. In our test of a sulfate, a second code's shift was 0.85 eV smaller than VASP's.", "The remaining notes are on the crystal's structure and ground state.", "Its volume ends 8% smaller than in the measured structure from which it began. The calculation leaves out thermal and zero-point expansion."]}, "run_times": {"this_property": ["Our DFT code, r²SCAN DFPT permittivity and Born charges with their ground state (16 atoms, 50 k-points, 50-point k-mesh for the density and further k-points of its own for the field's response): 6 s on 16 vCPUs (AMD EPYC).", "pydefect, image-charge correction: 1 s on 4 vCPUs (AMD EPYC).", "Its runs, timed or not, include those on its reference."]}}